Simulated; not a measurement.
{"case": "Sn in place of Si at the interface of MoSi₂(001) on Si(110)", "method": "The results below are calculated by density functional theory, and not measured. Each follows the name of its functional. The learned potential PET-MAD relaxed 200 starting structures. From its lowest, r²SCAN in our DFT code (PAW, 500 eV, Gaussian smearing of 0.1 eV) relaxed 9 to 0.02 eV/Å on a shifted 3×3 k-mesh, and gave the listed sites' values on 6×5. The slab has a dipole correction. Its two ends are held, at the distance that PET-MAD's relaxation or else the clean cell gave, unless r²SCAN's stress across it was over 0.3 GPa and so reset that. HSE06, also in our DFT code, ran on the whole cell at r²SCAN's structures. Its value is its difference from r²SCAN on 4×3, added to r²SCAN's. Taking that on 3×3 instead moves the energies and shifts that are given by up to 0.03 eV. For 4 of HSE06's sites our DFT code warned that a state with a gap or unpaired electrons might lie lower, which wasn't pursued. Band edges are the bulk crystal's in the same functional, placed in the cell by the potential at its atoms. For the lower density, only each region's lowest site, and any undistorted rival of a distorted one, were relaxed again by r²SCAN in a wider cell, with spin where they had it and values on 3×3. The meshes leave a change of under about 0.03 eV between the densities unresolved. A site has spin only where a moment is given. Nothing has spin–orbit coupling.", "check_against_measurements": "This method failed its check against measurements: r²SCAN missed 14 segregation and partition energies at silicides and germanides by 0.46 eV (root mean square), against 0.28 eV for guessing zero, though nearly all of those rest on one study each and about half weren't at equilibrium. Its shifts at the lowest site missed 22 measured changes in the effective barrier, mostly at unknown densities of dopant, by 0.26 eV, against 0.29 eV for guessing no change, and had the right sign for only 11 of the 15 that were 0.1 eV or more. No measurement tested the segregation energy from the semiconductor's interior, which site is lowest, the barriers themselves, or any value in HSE06 or at the lower density.", "numerical_checks": "In 24 cases at contacts, r²SCAN single points in VASP came within 0.08 eV of our DFT code's for one segregation energy each and any shift, and a finer k-mesh moved those by up to 0.04 eV. A longer search found no lower site for that energy but for a form of Se in Si that only a dense sheet can take. A slab thinner by a fifth moved four dopants' energies at one contact by up to 0.07 eV from the semiconductor's interior and 0.13 eV from the metal's.", "limits": "This is one ordered interface at 0 K, with one dopant atom in each cell. It has no steps, dislocations, vacancies, clusters or second phases, which can dominate a real sample, and nothing tests whether so much of the dopant would dissolve.", "interface": "Calculated figures here are r²SCAN's, unless another method is named. MoSi₂ (C11b, space group I4/mmm, with a = 3.20 and c = 7.82 Å before straining) is laid with its (001) face on Si(110), and its [0 1 0] direction along the semiconductor's [1 −1 1]. The semiconductor has r²SCAN's own lattice, and the contact is strained to fit it, by −1.8% along that direction and +4.1% across it. That leaves it under a mean tension of 3.4 GPa, which a relaxed film lacks. That stress lowers a dopant's energy inside the contact by about 0.11 eV for each 5 Å³ that it adds, and does the opposite for one that shrinks the crystal. This orientation was picked because it fits a small cell, and needn't be the one in which a real film grows. The Si ends in a plane of 4 Si (a whole one has 6). The next plane has 3 Si, and the one over it 6 Mo. The bonds from the semiconductor to the contact, up to 1.2 times the sum of the covalent radii, are 12 Si–Mo of 2.51 to 2.69 Å and 6 Si–Si of 2.34 to 2.65 Å. The slab has 29 Å of the semiconductor under 16 Å of the contact. The contact's far face is held on the strained crystal's sites, and is bare. Hydrogen closes every bond of the semiconductor's far face. The learned potential PET-MAD searched over where each crystal ends and how the two lie, with single atoms of Mo and Si added or removed, and r²SCAN relaxed 5 of its lowest structures. The lowest of those was taken. Short anneals with that potential then found no lower arrangement of the same atoms. The search may have missed a lower structure, and kept only abrupt ones, so any mixing or further reaction of the two crystals is left out. The structure wasn't compared with a measured one.", "definitions": "The segregation energy is that of the cell with Sn on the lowest site found at the interface, less that with it on the lowest found in one side's interior, both in place of Si. It is negative where the dopant prefers the interface, which reaches from about 3.3 Å under the boundary to 3.4 Å over it. The boundary is the height at which Si, below, meets MoSi₂. The energies in sites count from that lowest site at the interface. Every cell is neutral and has one dopant, so in an interior too the dopants form a sheet. Its carriers can pass to the other side, 1 to 2 nm away, so that reference isn't a bulk crystal's at a set Fermi level. The shift is the doped cell's barrier for electrons less the clean cell's, from the electrostatic potential at the deep atoms of each side, so that it includes any band bending in the first 1 to 2 nm. The barrier for holes changes by as much the other way. A barrier lies between the Fermi level and a band edge of bulk Si, and is negative where the Fermi level is in that band. Sn was also tried in place of Mo or as an interstitial, with DFT only where the potential put that near the lowest. Sites that replace different atoms are compared at the chemical potentials that the crystals Si and MoSi₂ set.", "warnings": ["In r²SCAN the fit leaves MoSi₂ under a mean tension of 3.4 GPa, which can move a misfitting dopant's energy there by tenths of an eV from a relaxed film's."], "dopant_density_in_1e14_per_cm2": 1.59, "segregation_energy_eV": {"from the interior of Si": {"r2SCAN": -0.58, "HSE06": -0.59}, "from the interior of MoSi₂": {"r2SCAN": -1.83, "HSE06": -1.85}}, "electron_barrier_shift_eV": {"r2SCAN": -0.07, "HSE06": -0.08}, "lowest_site_at_the_interface": {"relaxed_in": "r2SCAN", "place": "the first atomic layer of Si", "sort": "in place of Si", "height_over_the_boundary_A": -0.3, "neighbours": "1 Si at 2.59 Å and 4 Mo at 2.84 to 2.94 Å", "replaces_atom": 101}, "partition_energy_eV": {"inside MoSi₂ less inside Si": {"r2SCAN": 1.25, "HSE06": 1.25}}, "barriers_eV": {"r2SCAN": {"clean": {"for electrons": 0.54, "for holes": 0.24}, "doped": {"for electrons": 0.47, "for holes": 0.31}}, "HSE06": {"clean": {"for electrons": 0.7, "for holes": 0.45}, "doped": {"for electrons": 0.62, "for holes": 0.53}}}, "at_a_lower_density_in_r2SCAN": {"dopant_density_in_1e14_per_cm2": 0.8, "segregation_energy_eV": {"from the interior of Si": -0.59, "from the interior of MoSi₂": -1.82}, "electron_barrier_shift_eV": -0.03, "neighbours_at_the_interface": "1 Si at 2.57 Å and 4 Mo at 2.84 to 2.93 Å"}, "sites": [{"relaxed_in": "r2SCAN", "place": "the interior of Si", "sort": "in place of Si", "height_over_the_boundary_A": -15.7, "neighbours": "4 Si at 2.53 to 2.54 Å", "replaces_atom": 55, "counts_as_the_interface": false, "energy_eV": {"r2SCAN": 0.58, "HSE06": 0.59}}, {"relaxed_in": "r2SCAN", "place": "the fifth atomic layer of Si", "sort": "in place of Si", "height_over_the_boundary_A": -8.0, "neighbours": "4 Si at 2.53 to 2.56 Å", "replaces_atom": 84, "counts_as_the_interface": false, "energy_eV": {"r2SCAN": 0.52}}, {"relaxed_in": "r2SCAN", "place": "the second atomic layer of Si", "sort": "in place of Si", "height_over_the_boundary_A": -2.3, "neighbours": "4 Si at 2.55 to 2.58 Å", "replaces_atom": 89, "counts_as_the_interface": true, "energy_eV": {"r2SCAN": 0.38, "HSE06": 0.42}, "electron_barrier_shift_eV": {"r2SCAN": -0.01, "HSE06": 0.0}}, {"relaxed_in": "r2SCAN", "place": "the second atomic layer of Si", "sort": "in place of Si", "height_over_the_boundary_A": -2.2, "neighbours": "4 Si at 2.52 to 2.60 Å", "replaces_atom": 90, "counts_as_the_interface": true, "energy_eV": {"r2SCAN": 0.39}, "electron_barrier_shift_eV": {"r2SCAN": -0.02}}, {"relaxed_in": "r2SCAN", "place": "the first atomic layer of Si", "sort": "in place of Si", "height_over_the_boundary_A": -0.3, "neighbours": "1 Si at 2.59 Å and 4 Mo at 2.84 to 2.94 Å", "replaces_atom": 101, "counts_as_the_interface": true, "energy_eV": {"r2SCAN": 0.0, "HSE06": 0.0}, "electron_barrier_shift_eV": {"r2SCAN": -0.07, "HSE06": -0.08}}, {"relaxed_in": "r2SCAN", "place": "the first atomic layer of MoSi₂", "sort": "in place of Si", "height_over_the_boundary_A": -0.2, "neighbours": "2 Si at 2.51 to 2.87 Å and 4 Mo at 2.72 to 3.00 Å", "replaces_atom": 91, "counts_as_the_interface": true, "energy_eV": {"r2SCAN": 0.42}, "electron_barrier_shift_eV": {"r2SCAN": -0.04}}, {"relaxed_in": "r2SCAN", "place": "the interior of MoSi₂", "sort": "in place of Si", "height_over_the_boundary_A": 7.9, "neighbours": "5 Mo at 2.68 to 2.72 Å and 5 Si at 2.69 to 2.73 Å", "replaces_atom": 162, "counts_as_the_interface": false, "energy_eV": {"r2SCAN": 1.83, "HSE06": 1.85}}], "change_in_an_electrons_potential_energy": {"about": "In r²SCAN, with the dopant on that lowest site: the median over the other atoms in slices of 4 Å, against the deep atoms of Si.", "height_over_the_boundary_A": [-29, -26, -22, -19, -15, -10, -6, -2, 2, 6, 11, 14], "eV": [0.0, 0.0, 0.0, 0.0, 0.0, 0.0, -0.01, 0.03, 0.11, 0.09, 0.07, 0.07]}, "structures": {"about": "Cartesian positions in Å, both relaxed in r²SCAN. The doped one has the lowest site at the interface, and began from PET-MAD's relaxed structure. Atoms count from 1.", "cell": [[3.8496, 5.4442, 0.0], [-7.6993, 5.4442, 0.0], [0.0, 0.0, 59.1566]], "boundary_z": 36.88, "held_atoms": [1, 2, 3, 4, 13, 14, 15, 16, 25, 26, 27, 28, 37, 38, 39, 40, 41, 42, 139, 140, 146, 147, 153, 154, 160, 161, 167, 168, 174, 175], "clean": ["Si -1.929 8.173 7.717", "Si -3.854 4.068 7.717", "Si -3.854 5.441 9.626", "Si -1.930 6.800 9.626", "Si -1.930 8.162 11.548", "Si -3.855 4.079 11.548", "Si -3.855 5.440 13.472", "Si -1.930 6.802 13.472", "Si -1.931 8.162 15.397", "Si -3.856 4.079 15.397", "Si -3.856 5.440 17.321", "Si -1.931 6.801 17.321", "Si 1.920 2.729 7.718", "Si -3.854 9.513 7.718", "Si 3.845 5.441 9.627", "Si -5.779 6.801 9.627", "Si 1.920 2.718 11.550", "Si -3.855 9.524 11.550", "Si 3.844 5.440 13.474", "Si -5.780 6.802 13.475", "Si 1.919 2.718 15.400", "Si -3.855 9.524 15.400", "Si 3.843 5.440 17.326", "Si -5.781 6.802 17.327", "Si -1.929 2.729 7.718", "Si -0.005 4.069 7.718", "Si -0.005 5.441 9.627", "Si 1.920 6.801 9.627", "Si -1.930 2.718 11.550", "Si -0.005 4.079 11.550", "Si -0.006 5.440 13.475", "Si 1.919 6.802 13.474", "Si -1.931 2.718 15.400", "Si -0.006 4.079 15.400", "Si -0.007 5.439 17.327", "Si 1.918 6.801 17.326", "H -1.929 7.306 6.500", "H -3.854 4.936 6.500", "H -5.779 7.306 6.501", "H -3.854 10.380 6.501", "H -1.928 1.861 6.502", "H -0.005 4.937 6.502", "Si -1.932 8.162 19.245", "Si -3.857 4.079 19.245", "Si -3.857 5.440 21.168", "Si -1.932 6.801 21.168", "Si -1.932 8.162 23.090", "Si -3.858 4.078 23.090", "Si -3.858 5.441 25.010", "Si -1.933 6.800 25.010", "Si -1.932 8.163 26.928", "Si -3.859 4.078 26.928", "Si 1.918 2.718 19.253", "Si -3.856 9.524 19.252", "Si 3.843 5.441 21.178", "Si -5.781 6.803 21.180", "Si 1.918 2.720 23.109", "Si -3.856 9.526 23.105", "Si 3.845 5.444 25.032", "Si -5.779 6.807 25.038", "Si 1.922 2.727 26.969", "Si -3.851 9.534 26.961", "Si -1.932 2.717 19.252", "Si -0.007 4.079 19.253", "Si -0.008 5.438 21.181", "Si 1.917 6.800 21.178", "Si -1.934 2.715 23.105", "Si -0.009 4.077 23.109", "Si -0.011 5.434 25.038", "Si 1.914 6.797 25.032", "Si -1.941 2.706 26.961", "Si -0.015 4.069 26.969", "Si -3.862 5.448 28.839", "Si -1.931 6.793 28.839", "Si -1.930 8.166 30.740", "Si -3.863 4.074 30.740", "Si -3.856 5.453 32.639", "Si -1.938 6.787 32.639", "Si -1.979 8.250 34.465", "Si -3.817 3.989 34.465", "Si -0.974 8.842 37.241", "Si -2.158 7.004 36.428", "Si 0.004 0.014 28.887", "Si -5.772 6.827 28.908", "Si 1.944 2.757 30.845", "Si -3.827 9.559 30.819", "Si 0.040 0.091 32.716", "Si -5.726 6.874 32.796", "Si 2.008 2.859 34.716", "Si -3.801 9.745 34.688", "Si -5.414 7.836 37.021", "Si -0.020 5.413 28.908", "Si 1.903 6.782 28.887", "Si -1.967 2.681 30.819", "Si -0.039 4.039 30.845", "Si -0.069 5.366 32.796", "Si 1.865 6.705 32.716", "Si -1.995 2.494 34.688", "Si -0.105 3.936 34.716", "Si -0.383 4.403 37.021", "Si -2.190 1.627 36.955", "Mo -5.230 5.653 38.334", "Si -5.141 5.675 40.923", "Si -2.899 6.119 39.509", "Mo -3.545 10.658 42.209", "Si -5.149 5.666 43.488", "Mo -2.556 3.829 38.359", "Si -2.568 3.867 40.921", "Si -0.334 4.302 39.590", "Mo -0.974 8.842 42.215", "Si -2.575 3.848 43.487", "Mo -0.003 2.035 38.322", "Si -0.007 2.038 40.911", "Si -5.464 7.937 39.590", "Mo 1.596 7.025 42.209", "Si -0.013 2.033 43.492", "Mo -3.242 8.410 38.359", "Si -3.230 8.372 40.921", "Si -0.974 8.842 39.658", "Mo -5.474 7.936 42.212", "Si -3.223 8.391 43.487", "Mo -0.568 6.586 38.334", "Si -0.657 6.564 40.923", "Si -2.225 1.585 39.587", "Mo -2.899 6.119 42.192", "Si -0.650 6.572 43.488", "Mo 1.905 4.759 38.322", "Si 1.908 4.757 40.911", "Si -3.573 10.654 39.587", "Mo -0.325 4.303 42.212", "Si 1.914 4.761 43.492", "Si -3.639 5.235 36.429", "Si -3.608 10.611 36.955", "Si -3.542 10.656 44.826", "Mo 1.913 4.758 46.110", "Si 1.913 4.757 48.728", "Si -3.541 10.656 47.395", "Mo -0.332 4.304 50.020", "Si -0.333 4.304 52.657", "Si 1.913 4.757 51.324", "Si -0.974 8.841 44.827", "Mo -3.220 8.387 46.106", "Si -3.220 8.387 48.728", "Si -0.974 8.841 47.394", "Mo -5.466 7.933 50.020", "Si -5.466 7.933 52.657", "Si -3.220 8.387 51.324", "Si 1.593 7.026 44.826", "Mo -0.654 6.573 46.106", "Si -0.654 6.573 48.728", "Si 1.592 7.026 47.395", "Mo -2.899 6.119 50.019", "Si -2.899 6.118 52.657", "Si -0.653 6.572 51.324", "Si -5.467 7.934 44.827", "Mo -0.012 2.036 46.110", "Si -0.012 2.036 48.728", "Si -5.465 7.934 47.395", "Mo 1.592 7.025 50.021", "Si 1.592 7.026 52.657", "Si -0.012 2.035 51.324", "Si -2.899 6.119 44.822", "Mo -5.144 5.665 46.106", "Si -5.145 5.665 48.728", "Si -2.899 6.119 47.393", "Mo -3.541 10.656 50.021", "Si -3.541 10.655 52.657", "Si -5.145 5.665 51.324", "Si -0.331 4.304 44.827", "Mo -2.578 3.851 46.106", "Si -2.578 3.850 48.728", "Si -0.333 4.304 47.395", "Mo -0.974 8.841 50.018", "Si -0.974 8.841 52.657", "Si -2.578 3.850 51.324"], "doped": ["Si -1.929 8.173 7.621", "Si -3.854 4.068 7.621", "Si -3.854 5.441 9.530", "Si -1.930 6.800 9.530", "Si -1.927 8.168 11.451", "Si -3.852 4.085 11.454", "Si -3.850 5.452 13.375", "Si -1.924 6.813 13.376", "Si -1.922 8.180 15.299", "Si -3.847 4.097 15.301", "Si -3.845 5.464 17.223", "Si -1.920 6.825 17.225", "Si 1.920 2.729 7.622", "Si -3.854 9.513 7.622", "Si 3.845 5.441 9.531", "Si -5.779 6.801 9.531", "Si 1.923 2.724 11.452", "Si -3.851 9.529 11.455", "Si 3.850 5.452 13.377", "Si -5.774 6.814 13.379", "Si 1.927 2.736 15.302", "Si -3.847 9.542 15.304", "Si 3.855 5.464 17.227", "Si -5.769 6.826 17.230", "Si -1.929 2.729 7.622", "Si -0.005 4.069 7.623", "Si -0.005 5.441 9.531", "Si 1.920 6.801 9.531", "Si -1.927 2.724 11.452", "Si -0.002 4.085 11.455", "Si 0.000 5.452 13.376", "Si 1.925 6.813 13.377", "Si -1.922 2.735 15.300", "Si 0.003 4.097 15.304", "Si 0.005 5.463 17.227", "Si 1.930 6.825 17.226", "H -1.929 7.306 6.404", "H -3.854 4.936 6.404", "H -5.779 7.306 6.406", "H -3.854 10.380 6.405", "H -1.928 1.861 6.406", "H -0.005 4.937 6.406", "Si -1.918 8.191 19.147", "Si -3.843 4.109 19.148", "Si -3.841 5.476 21.069", "Si -1.916 6.836 21.072", "Si -1.913 8.203 22.992", "Si -3.839 4.120 22.993", "Si -3.837 5.489 24.912", "Si -1.911 6.847 24.916", "Si -1.909 8.215 26.832", "Si -3.836 4.132 26.831", "Si 1.932 2.748 19.155", "Si -3.842 9.554 19.156", "Si 3.860 5.476 21.080", "Si -5.765 6.839 21.084", "Si 1.937 2.761 23.011", "Si -3.836 9.567 23.010", "Si 3.866 5.489 24.935", "Si -5.759 6.854 24.943", "Si 1.945 2.778 26.874", "Si -3.827 9.584 26.869", "Si -1.918 2.747 19.148", "Si 0.007 4.108 19.155", "Si 0.009 5.474 21.079", "Si 1.934 6.836 21.073", "Si -1.915 2.757 22.994", "Si 0.010 4.119 23.009", "Si 0.011 5.482 24.936", "Si 1.936 6.844 24.917", "Si -1.916 2.763 26.835", "Si 0.010 4.124 26.869", "Si -3.837 5.506 28.745", "Si -1.906 6.853 28.749", "Si -1.899 8.225 30.655", "Si -3.838 4.142 30.649", "Si -3.838 5.544 32.540", "Si -1.904 6.858 32.564", "Si -1.944 8.297 34.410", "Si -3.826 4.109 34.374", "Si -0.974 8.839 37.241", "Si -2.181 7.051 36.384", "Si 0.031 0.066 28.798", "Si -5.749 6.884 28.818", "Si 1.964 2.819 30.757", "Si -3.799 9.614 30.738", "Si 0.072 0.131 32.651", "Si -5.713 6.946 32.714", "Si 2.038 2.888 34.673", "Si -3.773 9.774 34.637", "Si -5.415 7.845 36.995", "Si 0.007 5.478 28.805", "Si 1.933 6.840 28.749", "Si -1.932 2.755 30.656", "Si -0.007 4.112 30.748", "Si -0.028 5.443 32.707", "Si 1.909 6.760 32.514", "Si -1.951 2.704 34.341", "Si -0.038 4.034 34.659", "Si -0.364 4.363 37.016", "Sn -2.218 1.486 36.605", "Mo -5.230 5.644 38.315", "Si -5.141 5.661 40.918", "Si -2.898 6.098 39.501", "Mo -3.545 10.644 42.211", "Si -5.150 5.655 43.488", "Mo -2.561 3.824 38.352", "Si -2.571 3.853 40.916", "Si -0.329 4.289 39.594", "Mo -0.977 8.828 42.214", "Si -2.578 3.836 43.486", "Mo 0.018 2.017 38.338", "Si -0.012 2.022 40.912", "Si -5.473 7.925 39.594", "Mo 1.595 7.012 42.205", "Si -0.016 2.021 43.492", "Mo -3.245 8.405 38.351", "Si -3.232 8.357 40.919", "Si -0.973 8.821 39.655", "Mo -5.473 7.919 42.217", "Si -3.224 8.377 43.488", "Mo -0.610 6.565 38.340", "Si -0.662 6.548 40.919", "Si -2.241 1.556 39.568", "Mo -2.902 6.108 42.195", "Si -0.652 6.560 43.486", "Mo 1.909 4.706 38.341", "Si 1.906 4.740 40.915", "Si -3.577 10.639 39.588", "Mo -0.331 4.288 42.217", "Si 1.912 4.748 43.492", "Si -3.609 5.226 36.418", "Si -3.611 10.575 36.934", "Si -3.543 10.646 44.826", "Mo 1.912 4.750 46.111", "Si 1.912 4.753 48.728", "Si -3.542 10.648 47.395", "Mo -0.333 4.300 50.021", "Si -0.333 4.304 52.657", "Si 1.913 4.757 51.324", "Si -0.976 8.831 44.827", "Mo -3.221 8.378 46.107", "Si -3.220 8.382 48.728", "Si -0.975 8.834 47.394", "Mo -5.466 7.930 50.020", "Si -5.466 7.933 52.657", "Si -3.220 8.387 51.324", "Si 1.591 7.017 44.824", "Mo -0.655 6.564 46.107", "Si -0.654 6.568 48.728", "Si 1.591 7.019 47.395", "Mo -2.899 6.115 50.019", "Si -2.899 6.118 52.657", "Si -0.653 6.572 51.324", "Si -5.468 7.924 44.827", "Mo -0.014 2.027 46.111", "Si -0.012 2.031 48.728", "Si -5.467 7.927 47.395", "Mo 1.592 7.022 50.021", "Si 1.592 7.026 52.657", "Si -0.012 2.035 51.324", "Si -2.901 6.109 44.821", "Mo -5.146 5.656 46.107", "Si -5.145 5.660 48.729", "Si -2.900 6.112 47.393", "Mo -3.541 10.653 50.021", "Si -3.541 10.655 52.657", "Si -5.145 5.665 51.324", "Si -0.334 4.293 44.826", "Mo -2.580 3.842 46.107", "Si -2.579 3.846 48.728", "Si -0.334 4.298 47.395", "Mo -0.975 8.837 50.019", "Si -0.974 8.841 52.657", "Si -2.578 3.850 51.324"]}, "run_times": ["r²SCAN relaxation in our DFT code, 14 runs (175 to 350 atoms): 191 to 441 s each on 16 vCPUs (AMD EPYC).", "search of the dopant's sites with the learned potential PET-MAD (175 atoms): 481 s on 16 vCPUs (Intel Xeon).", "r²SCAN single point in our DFT code, 20 runs (175 atoms): 108 to 605 s each on 16 vCPUs (AMD EPYC).", "HSE06 single point in our DFT code, 10 runs (175 atoms): 222 to 476 s each on 32 vCPUs (AMD EPYC).", "r²SCAN single point in our DFT code, 4 runs (350 atoms): 245 to 323 s each on 32 vCPUs (AMD EPYC).", "r²SCAN band edges of a bulk crystal in our DFT code, 2 runs (2 atoms): 5 s each on 16 vCPUs (AMD EPYC).", "HSE06 band edges of a bulk crystal in our DFT code (2 atoms): 7 s on 16 vCPUs (AMD EPYC)."]}